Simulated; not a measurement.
{"formula": "Ba3PtAs4", "space_group": "Immm", "property": "electric field gradients and quadrupole couplings", "method": {"name": "r²SCAN+rVV10", "program": "dft", "known_error": "In our tests on 74 crystals, 83 quadrupole couplings of various elements lay typically 10% from the measured ones, and within 25% four times in five, though small ones can be far off."}, "notes": ["The gradients are for atoms at rest. Vzz is the tensor's principal value of largest size. A coupling is the size of eQVzz/h, for the isotope's tabulated quadrupole moment Q (Stone, IAEA, INDC(NDS)-0833, 2021). A site's number counts its element's sites in the structure's order.", "Spin–orbit coupling is left out, which can move the gradients at and beside Pt. In our tests it moved some heavy elements' by next to nothing, and Bi's in Bi₂Se₃ by over half."], "caution": "Some of these results are doubtful; see the notes after them.", "structure": {"cell": {"a": 5.114, "b": 5.812, "c": 16.095}, "sites": [["Ba", "2a", 0, 0, 0], ["Ba", "4j", 0.5, 0, 0.3088], ["Pt", "2c", 0.5, 0.5, 0], ["As", "8l", 0, 0.2828, 0.3835]], "relaxed_in": "r²SCAN+rVV10", "starting_structure": "a calculated one from the Alexandria database"}, "values": {"sites": {"Ba1": {"Vzz_1e21_V_per_m2": -7.04, "asymmetry": 0.4, "isotope": "137Ba", "quadrupole_coupling_size_MHz": 40.1, "highest_NQR_line_MHz": 20.6}, "Ba2": {"Vzz_1e21_V_per_m2": -3.09, "asymmetry": 0.18, "isotope": "137Ba", "quadrupole_coupling_size_MHz": 17.6, "highest_NQR_line_MHz": 8.86}, "Pt": {"Vzz_1e21_V_per_m2": null}, "As": {"Vzz_1e21_V_per_m2": 24.1, "asymmetry": 0.64, "Vzz_axis": "along b (towards a neighbouring As)", "isotope": "75As", "quadrupole_coupling_size_MHz": 181, "highest_NQR_line_MHz": 96.7}}}, "ground_state": {"method": "r²SCAN+rVV10", "program": "dft", "energy_above_hull_meV_per_atom": 69, "magnetic_order": "none"}, "notes_on_the_results": {"notes": ["In 10²¹ V/m², Vzz comes out as −2.92 (asymmetry 0.88) at Pt. That isn't given as a value, since it's what is left of large parts that cancel, on which our codes have disagreed.", "By Löwdin's projections, As's p orbital along the axis of Vzz holds 0.96 electrons, and the two across it 1.36 each on average. These counts move charge from anions to cations, so they compare only between sites with like neighbours, and to about 0.03 electron. In our tests such counts followed large changes of a gradient, but not always those of about 10%.", "At Ba1 and Ba2, a coarser mesh of k-points may change the gradient by up to a quarter, or by 0.04 × 10²¹ V/m² where it is small.", "Where the asymmetry is near 1, Vzz's sign and axis say little.", "The remaining notes are on the crystal's structure and ground state.", "Spin–orbit coupling takes the ground state's density of states at the Fermi level from 0.23 to 0.18 per eV per atom."]}, "run_times": {"this_property": ["r²SCAN+rVV10 single point with electric field gradients, 2 runs (8 atoms): 14 s (784 k-points) and 24 s (1,875 k-points) on 16 vCPUs.", "r²SCAN+rVV10 single point (8 atoms, 392 k-points): 13 s on 16 vCPUs (Intel Xeon).", "Together these used 14 vCPU-minutes."]}}